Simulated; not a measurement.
{"formula": "Sr8NiZn2", "space_group": "C2/m", "property": "orbital make-up of the electronic states", "method": {"name": "r²SCAN+rVV10, with Löwdin's projections of the states", "program": "our DFT code", "known_error": "In our tests on 61 crystals, our DFT code and VASP agreed within 0.05 eV on a centre and 1 point on a share nine times in ten, but another choice of orbitals often changes a share by 10 to 60% of itself, and typically moves a centre by 0.1 eV, or by 0.3 for an early metal's d and 0.7 for a metal's p."}, "notes": ["Our DFT code projects the states on free atoms' orbitals, made orthogonal by Löwdin's method, and our own script averages over energy, so counts and shares are approximate.", "The remaining notes are on the crystal's structure and ground state.", "r²SCAN+rVV10 can give a metal moments that are too large, or that the real one lacks, and can choose the wrong order."], "caution": "Some of these results are doubtful; see the notes after them.", "structure": {"cell": {"a": 14.694, "b": 8.009, "c": 8.064, "beta": 91.31}, "sites": [["Sr", "4i", 0.1967, 0, 0.1135], ["Sr", "4i", 0.2953, 0, 0.6084], ["Sr", "8j", 0.0424, 0.2488, 0.7575], ["Ni", "2a", 0, 0, 0], ["Zn", "4i", 0.0877, 0, 0.4567]], "relaxed_in": "r²SCAN+rVV10", "starting_structure": "a calculated one from the Alexandria database"}, "values": {"filled_shells": null, "shares_at_the_fermi_level_percent": null}, "ground_state": {"method": "r²SCAN+rVV10", "program": "our DFT code", "energy_above_hull_meV_per_atom": 101, "magnetic_order": "ferromagnetic", "kind_of_order_is_decided_in_this_method": false}, "notes_on_the_results": {"notes": ["A run for this analysis departs from the ground state's: a moment differs by 0.23 μB. So one of the two isn't converged, or they are in different states. For that reason its figures, which follow, don't count as the crystal's values. Filled states per atom, of the shells that this analysis covers, with their centre, and in brackets their mean energies around the 10% and the 90% mark: Ni 3d, 9.2 electrons at −1.52 eV (−1.64 to −1.34); Zn 3d, 10.0 electrons at −7.41 eV (−7.60 to −7.22). Energies are from the Fermi level, and states are counted down to −12 eV, or −17 for Zn 3d. A shell may have gaps between its marks, and a little weight in a distant band can pull either one far out.", "A run for this analysis departs from the ground state's: a moment differs by 0.23 μB. So one of the two isn't converged, or they are in different states. For that reason its figures, which follow, don't count as the crystal's values. States at the Fermi level, per eV and per atom of each element: Sr 4d 0.754, Ni 3d 0.173 and Zn 3d 0.004. So the states there are 67% Sr 4d, 2% Ni 3d and 31% in other orbitals. The d shell of Sr is wide enough to take in part of its neighbours' states, so its share can be too high. All the states, of both spins, per eV and atom: 0.816 at the Fermi level. Below it they average 0.822 over 0.3 eV and 0.830 over 1.5 eV, and above it 1.122 and 1.149. Within 1.5 eV of the Fermi level, and averaged over about 0.1 eV, that density is highest (3.54) at the lower end of that range. It is lowest (0.52) at −1.10 eV.", "The remaining notes are on the crystal's structure and ground state.", "The magnetic order is undecided, since no order with opposed spins was tried."]}, "run_times": {"this_property": ["Our DFT code, r²SCAN+rVV10 single point with density of states, 6 runs (11 atoms, 800-point k-mesh for the density of states, spin-polarised): from 11 min (5×5×5 k-mesh) to 17 min (448 k-points) on 16 vCPUs, summing to 82 min.", "Of these, the runs added for the analysis of the shells (methods run: r²SCAN+rVV10) used 10 vCPU-hours.", "Of these, the runs added for the analysis of the Fermi level (methods run: r²SCAN+rVV10) used 12 vCPU-hours.", "A calculation may also rest on runs that weren't added for it."]}}